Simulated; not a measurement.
{"formula": "Ta3Ru5B2", "space_group": "P4/mbm", "property": "Seebeck coefficient against doping and temperature", "of": {"carriers": "electrons"}, "method": {"name": "Boltzmann equation at a constant relaxation time, on r²SCAN's bands with spin–orbit coupling", "program": "The DFT code and BoltzTraP2 26.3.1", "known_error": "In our tests on six undoped semimetals at 300 K, it had the wrong sign in four, and missed the measured coefficients by 9 to 177 μV/K. In later tests with the DFT code on ScAs and WSi₂, whose bands overlap by over 1 eV, it had the right signs, and missed their small coefficients by up to 7 μV/K. Our only test on a doped crystal whose bands overlap by over 0.1 eV in r²SCAN was Cu₃SbSe₄, which is really a semiconductor, and there it missed measured coefficients by up to 340 μV/K. Our checks add no k-points between the lines that a note describes, so a value can occasionally be off by several times what they show, above all where many bands cross near an edge, as in a supercell."}, "notes": ["Each mass is that of one parabolic band with as many electrons and the same conductivity or Seebeck coefficient. Those are of the electrons alone, and count the undoped crystal's own among them. The Seebeck mass is null where no such band was found.", "While one sign of carrier conducts, the coefficient depends on how the relaxation time changes with energy, and not on its length. The second set of values has scattering in proportion to the density of states, which in doped crystals missed measurements by more, nearly always falling short, and sometimes had the wrong sign. Among undoped semimetals it had the measured sign in CoSi, NbP, NbAs, TaAs and ScAs, but on r²SCAN's bands not in Fe₂VAl.", "Doping only moves the Fermi level in the static crystal's bands, which is crude at 10²¹ per cm³. Phonon drag and polarons are left out, and whether the crystal can be so doped or so heated isn't calculated."], "caution": "Some of these results are doubtful; see the notes after them.", "structure": {"cell": {"a": 9.395, "c": 2.994}, "sites": [["Ta", "2a", 0, 0, 0], ["Ta", "4g", 0.1763, 0.6763, 0], ["Ru", "2c", 0, 0.5, 0.5], ["Ru", "8j", 0.0712, 0.2182, 0.5], ["B", "4g", 0.3787, 0.8787, 0]], "relaxed_in": "r²SCAN", "starting_structure": "a calculated one from the Materials Project"}, "values": {"net_doping_per_cm3": [1e+18, 1e+19, 1e+20, 1e+21], "seebeck_coefficient_microvolt_per_K": {"300 K": [-3, -3, -3, -2], "600 K": [-5, -5, -5, -6], "900 K": [-8, -8, -8, -11]}, "seebeck_coefficient_with_scattering_by_density_of_states_microvolt_per_K": {"300 K": [-8, -8, -8, -7], "600 K": [-17, -17, -17, -3], "900 K": [-18, -18, -17, 1]}, "seebeck_coefficient_by_axis_microvolt_per_K": {"a": {"300 K": [22, 22, 23, 18], "600 K": [47, 47, 46, 28], "900 K": [64, 64, 62, 36]}, "c": {"300 K": [-5, -5, -5, -3], "600 K": [-9, -9, -9, -8], "900 K": [-14, -14, -14, -14]}}, "conductivity_over_relaxation_time_1e18_per_ohm_m_s": {"300 K": [140, 140, 140, 140], "600 K": [140, 140, 140, 140], "900 K": [140, 140, 140, 140]}, "conductivity_over_relaxation_time_by_axis_1e18_per_ohm_m_s": {"a": {"300 K": [15, 14, 14, 10], "600 K": [15, 15, 15, 11], "900 K": [16, 16, 16, 13]}, "c": {"300 K": [390, 390, 390, 410], "600 K": [390, 390, 390, 410], "900 K": [390, 390, 390, 410]}}, "undoped_seebeck_coefficient_microvolt_per_K": {"300 K": -3, "600 K": -5, "900 K": -8}, "undoped_seebeck_coefficient_with_scattering_by_density_of_states_microvolt_per_K": {"300 K": -8, "600 K": -17, "900 K": -18}, "undoped_seebeck_coefficient_by_axis_microvolt_per_K": {"a": {"300 K": 22, "600 K": 47, "900 K": 64}, "c": {"300 K": -5, "600 K": -9, "900 K": -14}}, "undoped_conductivity_over_relaxation_time_1e18_per_ohm_m_s": {"300 K": 140, "600 K": 140, "900 K": 140}, "undoped_conductivity_over_relaxation_time_by_axis_1e18_per_ohm_m_s": {"a": {"300 K": 15, "600 K": 15, "900 K": 16}, "c": {"300 K": 390, "600 K": 390, "900 K": 390}}, "undoped_carriers_of_each_sign_per_cm3": {"300 K": 5.2e+21, "600 K": 5.2e+21, "900 K": 5.3e+21}, "fermi_level_above_the_conduction_band_bottom_eV": {"300 K": [0.86, 0.86, 0.87, 0.97], "600 K": [0.86, 0.86, 0.87, 0.97], "900 K": [0.87, 0.87, 0.87, 0.96]}, "conductivity_mass_in_electron_masses": {"300 K": [1.5, 1.5, 1.5, 1.7], "600 K": [1.5, 1.5, 1.6, 1.7], "900 K": [1.6, 1.6, 1.6, 1.7]}, "seebeck_mass_in_electron_masses": {"300 K": [null, null, null, null], "600 K": [0.49, 0.49, 0.48, 0.51], "900 K": [0.58, 0.58, 0.58, 0.66]}, "highest_power_factor_over_relaxation_time_1e10_W_per_m_K2_s": {"300 K": null, "600 K": 0.47, "900 K": 1.6}, "doping_at_that_power_factor_per_cm3": {"300 K": null, "600 K": 1e+21, "900 K": 1e+21}, "seebeck_coefficient_at_that_power_factor_microvolt_per_K": {"300 K": null, "600 K": -6, "900 K": -11}, "overlap_of_these_bands_eV": 1.63}, "ground_state": {"method": "r²SCAN", "program": "dft", "energy_above_hull_meV_per_atom": 0, "magnetic_order": "none"}, "notes_on_the_results": {"notes": ["The undoped crystal's own electrons and holes change the coefficient by 10 μV/K or more up to 10²¹ per cm³ at 300 K, up to 10²¹ at 600 K and up to 10²¹ at 900 K, and the second set's often at heavier doping and lower temperature too. Those values hang on the overlap, and on giving electrons and holes the same relaxation time. r²SCAN can close a real gap. HSE06 gives these bands no gap.", "The bands have an overlap of 1.63 eV, against an overlap of 1.72 eV without spin–orbit coupling. A narrow gap or an overlap can change much with the method, and these results with it.", "Within 0.3 eV of their bottom, the conduction bands have minima at a point near k = (0.5, 0.31, 0.04) (2 valleys) and at a point near k = (0.21, 0, 0) (4 valleys, 0.18 eV higher). Here k is in the reciprocal axes of the conventional cell. Valleys with a barrier of under 15 meV between them count as one. Where two bands cross, the interpolation can make the crossing look like a valley.", "The sums count the calculated bands' states within 1.2 eV of the band edges, with BoltzTraP2's limit on the Fermi function's argument (fd._FD_XMAX) set to 60. For the second set, our script finds the mean squared velocity at each energy in bins of 0.005 meV, on up to eight randomly shifted k-meshes.", "BoltzTraP2 interpolated the bands from 1,696 k-points that symmetry leaves distinct, and misses further points in and around the overlap by about 2 meV. The crystal's lattice planes lie up to 9.4 Å apart, so each k-point near a band edge was put on a line of 12 across the zone, at right angles to those planes. As a check, the sums were repeated with lines of half as many, and on a coarser mesh of the interpolated bands, each time with other random shifts. That changes the given tables of Seebeck coefficients and conductivities by 1% or less, with a coefficient's size taken as at least 86 μV/K and at most 500. Any that it changes by over 5%, or doesn't give, is null, as is an axis's coefficient wherever its conductivity is. So is any mass or power factor that rests on one, or itself changes by over 10%, or whose best doping isn't settled.", "If the real crystal has a gap, even HSE06 may leave it too narrow or closed, since the structure was relaxed without one, which can move the bonds that set it.", "The undoped values hang on the overlap, and the coefficient above all on the assumption that electrons and holes have the same relaxation time.", "The values without an axis are for grains of all orientations side by side. It can conduct under 5% as well in the plane of a and b as it does at best, so the coefficient there is of little use, and a few carriers of the other sign can set it.", "The highest power factor is sought among the dopings of 10¹⁷ to 10²¹ per cm³ that give the coefficient the carriers' own sign, and leave the Fermi level within 0.5 eV of the overlap. At 600 and 900 K it is still rising at one of those limits. At 600 and 900 K its coefficient is under 100 μV/K in size, so the carriers' own conduction of heat would leave a poor thermoelectric."]}, "run_times": {"this_property": ["r²SCAN+SOC single point with band energies, 6 runs (20 atoms, 224 k-points): from 45 s (bands at 27 k-points) to 1.7 min (bands at 135 k-points) on 16 vCPUs (AMD EPYC), summing to 8.7 min.", "r²SCAN+SOC single point with band energies, 8 runs (20 atoms, 224 k-points): from 1.9 min (bands at 130 k-points) to 11 min (bands at 131 k-points) on 16 vCPUs (Intel Xeon), summing to 36 min.", "BoltzTraP2, band interpolation and Boltzmann transport, 3 runs (20 atoms, 34 bands): from 93 s (1,696 irreducible k-points) to 2.5 min (1,339 irreducible k-points) on 4 vCPUs, summing to 5.8 min.", "BoltzTraP2, band interpolation and search for valleys (20 atoms, 34 bands, 659 irreducible k-points): 11 s on 4 vCPUs (AMD EPYC).", "Together these used 12 vCPU-hours."]}}